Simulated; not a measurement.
{"formula": "Ca4GeSe5", "space_group": "I4", "property": "effective masses", "method": {"name": "r²SCAN+rVV10 without spin–orbit coupling or phonons, as the bare bands' conductivity masses, averaged over each edge's carriers at 300 K", "program": "The DFT code and BoltzTraP2 26.3.1", "known_error": "In our tests against HSE06 with spin–orbit coupling, r²SCAN's mean masses were 8% off for the electrons of 12 semiconductors and 13% off for the holes of nine, which were mostly too light."}, "notes": ["A carrier's mass is the harmonic mean over directions.", "The distance to the next band is the least at one k-point, among the states within 0.1 eV of the edge.", "Coordinates of k are in the reciprocal axes of the conventional cell.", "The remaining notes are on the crystal's structure and ground state.", "The gap in r²SCAN+rVV10 is typically 20 to 30% too narrow, by our tests."], "values": {"electron_mass_mₑ": 0.44, "electron_masses_by_direction_mₑ": {"in the ab plane": 0.47, "along c": 0.4}, "electron_density_of_states_mass_mₑ": 1.0, "effective_density_of_conduction_states_at_300_K_per_cm3": 2.6e+19, "conduction_bottom_at": "zone-boundary point k = (0.5, 0.5, 0)", "distance_to_the_next_conduction_band_eV": 0.46, "hole_mass_mₑ": 0.82, "hole_masses_by_direction_mₑ": {"in the ab plane": 4.2, "along c": 0.31}, "hole_density_of_states_mass_mₑ": 2.6, "effective_density_of_valence_states_at_300_K_per_cm3": 1e+20, "valence_top_at": "zone-boundary point k = (0.5, 0.5, 0.5)", "distance_to_the_next_valence_band_eV": 0.97}, "structure": {"cell": {"a": 9.286, "c": 5.893}, "sites": [["Ca", "8c", 0.1008, 0.3004, 0], ["Ge", "2a", 0, 0, 0.4677], ["Se", "2a", 0, 0, 0.035], ["Se", "8c", 0.0987, 0.2963, 0.4988]], "relaxed_in": "r²SCAN+rVV10", "starting_structure": "a calculated one from the Alexandria database"}, "ground_state": {"method": "r²SCAN+rVV10", "program": "dft", "energy_above_hull_meV_per_atom": 36, "magnetic_order": "none"}, "run_times": {"this_property": ["r²SCAN+rVV10 single point with band energies (10 atoms, 45 k-points, bands at 42 k-points): 21 s on 4 vCPUs (AMD EPYC).", "r²SCAN+rVV10 single point with band energies, 5 runs (10 atoms, 45 k-points): from 15 s (bands at 157 k-points) to 33 s (bands at 320 k-points) on 16 vCPUs (AMD EPYC), summing to 2.1 min.", "BoltzTraP2, band interpolation and Boltzmann transport (10 atoms, 5 bands, 696 irreducible k-points): 18 s on 4 vCPUs (Intel Xeon).", "Together these used 36 vCPU-minutes."]}}